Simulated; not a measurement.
{"material": "amorphous SiO₂/largely crystalline HfO₂ with an oxide layer of 50% U and 50% Zr", "family": "dipole layers between amorphous silica and largely crystalline hafnia", "design": {"dopant": "U", "codopant": "Zr", "share": 50}, "added_cations_1e14_per_cm2": {"U": 3.63, "Zr": 3.63}, "method": "Learned potentials made this structure. NEP89 quenched the two films, and PET-MAD relaxed them, and then, with every mass set to 25 u, melted the middle of the stack at 5000 K, held it at 3200 K for 4.5 ps, cooled it to 1400 K in 9 ps and then to 100 K, and relaxed it. r²SCAN at 500 eV (PAW, Γ point, dipole correction) then relaxed it for up to 12 steps, towards 0.12 eV/Å. Atoms tagged 0 stayed where the potentials put them, and those tagged 2 moved as one body. The undoped stacks' and crystalline oxides' values were calculated beforehand in the DFT code, with the same PAW files. A threshold shift is the vacuum step of a blank, which is the same stack with a layer of HfO₂, less this stack's.", "check_against_measurements": "This method missed its check: for six elements, differences between mean shifts were 0.32 V off, where 0.25 was allowed and predicting no change gives 0.44. That supports a large change's direction, and not its size. The other quantities are unchecked. No measured shift was compared for U. No measured shift was compared for Zr.", "limits": "There is no silicon channel, gate metal or fixed charge, and the layer was put at the interface by hand. The potentials have no explicit long-range electrostatics. PET-MAD's energies favour large dipoles more than r²SCAN's do, so it probably exaggerates differences between layers. The slab's free faces can set its gap. The melt's height is fixed by an assumed volume for each oxide, which the added thickness mostly repeats.", "note": "This is one small glass. Its step scatters from glass to glass by 0.6 to 1.2 V, depending on the layer, so only the mean of many is a prediction. A state's shares are as the DFT code divides it among the atoms, and another division would give other shares.", "zero_of_the_shifts": "The blank only adds HfO₂ to HfO₂, which should shift nothing, yet its vacuum step lies 0.26 ± 0.05 V from that of the stack with no layer, for an unknown cause. So the zero of these shifts is unsure by about that much, and those from the blank were mostly more negative than the measured ones. This layer's mean shift is negative from the blank and positive from the stack with no layer, so the calculation doesn't show which way it moves a threshold.", "threshold_shift_of_all_cells_V": {"mean": -0.184, "standard_error": 0.067, "cells": 123, "mean_from_the_stack_with_no_layer": 0.084}, "r2SCAN": {"vacuum_step_hafnia_less_silica_eV": -0.637, "slab_gap_eV": 0.64, "highest_filled_state_shares": {"O": 0.95, "Si": 0.0, "Hf": 0.04, "Zr": 0.0, "U": 0.0}, "lowest_empty_state_shares": {"O": 0.08, "Si": 0.0, "Hf": 0.0, "Zr": 0.0, "U": 0.92}, "threshold_shift_V": -1.059, "largest_force_left_eV_per_angstrom": 0.096, "dopants": {"U": {"effective_coordination_number": 4.21, "oxygen_bond_angstrom": 1.993, "share_of_its_oxygens_on_Si": 0.39, "share_of_its_oxygens_on_Hf": 0.22}, "Zr": {"effective_coordination_number": 5.72, "oxygen_bond_angstrom": 2.103, "share_of_its_oxygens_on_Si": 0.28, "share_of_its_oxygens_on_Hf": 0.64}}, "Si_O_Si_bridges": 40, "oxygens_on_one_Si": 16, "O_O_bonds": 0}, "structure_from_the_learned_potentials": {"cell_angstrom": [10.5, 10.5, 30.0], "elements": "O O O O O Si Si O O O O O O O Si O O Si O O O Si Si Si Si O O Si O O O Si O Si O O O O O O O Si O O O Si O Si O O Si Si O O Si O Si O O Si Si O O O Si O Si O O Si O Si O O O O Hf Hf O Hf Hf O O O O O O O O Hf O O Hf Hf O Hf O Hf Hf O O O Hf O Hf Hf O Hf O Hf O O O O Hf O Hf Hf O Hf O Hf O Hf O O O O O O O O O O O O O O O Hf Hf Hf O O Zr O O Zr O U U O O O O Zr O O U O O O O O O U Zr O O O O O", "tags": "0001000011000001111000010111010011111001001001101011111011010011100111102112122122111112222121222111112112221121221212221112111222121122212121121111111111111111111111111111", "positions_angstrom": [[8.595, 2.858, 5.279], [7.49, 2.323, 7.589], [4.572, 2.184, 7.873], [2.59, 7.871, 18.833], [8.938, 7.068, 8.53], [7.246, 3.088, 6.18], [4.482, 1.883, 6.284], [7.182, 4.684, 6.462], [7.952, 3.401, 11.765], [4.705, 9.693, 10.139], [0.291, 10.341, 7.943], [3.583, 8.041, 5.827], [9.866, 8.601, 6.237], [5.073, 6.066, 6.391], [10.054, 2.414, 5.881], [9.809, 3.207, 13.668], [10.026, 5.02, 11.457], [3.922, 2.558, 9.342], [3.222, 8.208, 16.325], [5.875, 2.416, 5.6], [7.478, 7.368, 6.429], [3.532, 6.531, 6.431], [8.811, 2.454, 8.511], [2.076, 5.711, 14.107], [6.568, 6.095, 6.965], [1.369, 5.915, 9.937], [2.99, 1.174, 9.518], [8.333, 2.78, 13.228], [2.935, 6.519, 7.951], [3.393, 4.123, 9.642], [10.207, 0.818, 5.543], [3.209, 9.513, 6.414], [9.063, 4.234, 16.21], [0.774, 9.119, 11.208], [9.387, 8.042, 16.37], [8.192, 1.168, 13.115], [8.979, 1.147, 9.432], [2.65, 5.409, 5.617], [6.499, 6.269, 8.586], [5.052, 2.388, 10.538], [4.184, 0.282, 6.039], [2.167, 3.931, 6.158], [1.755, 5.365, 12.557], [8.343, 9.506, 8.056], [10.048, 2.59, 7.491], [7.567, 6.959, 9.587], [2.812, 9.544, 14.038], [9.527, 10.202, 8.953], [7.799, 5.87, 10.734], [0.786, 3.398, 5.455], [3.766, 7.542, 17.688], [2.107, 0.307, 13.349], [9.972, 9.42, 10.28], [4.988, 8.167, 12.372], [0.787, 6.006, 11.455], [2.064, 4.099, 7.793], [3.248, 10.038, 9.489], [2.13, 9.243, 10.341], [1.741, 9.798, 5.819], [8.651, 4.511, 10.825], [8.673, 8.107, 7.261], [3.147, 9.31, 8.017], [0.556, 7.588, 11.714], [7.789, 9.293, 14.245], [5.717, 9.025, 11.228], [3.262, 2.797, 5.753], [2.335, 5.307, 8.863], [6.904, 8.251, 10.36], [6.324, 10.342, 12.101], [7.12, 0.049, 13.581], [1.232, 6.178, 17.291], [0.245, 10.005, 6.353], [4.111, 2.707, 24.655], [0.058, 4.434, 19.18], [7.985, 6.192, 20.773], [1.67, 2.706, 24.715], [9.137, 4.453, 20.595], [2.819, 4.456, 24.29], [9.319, 7.955, 22.701], [9.098, 7.98, 20.585], [0.231, 6.205, 23.191], [9.36, 9.711, 24.651], [5.24, 6.305, 20.96], [6.749, 2.572, 17.186], [10.458, 9.73, 21.024], [7.962, 9.697, 20.848], [2.73, 2.718, 20.833], [9.359, 2.71, 24.653], [6.918, 2.708, 24.708], [2.818, 0.955, 24.288], [6.599, 0.958, 22.89], [0.031, 7.901, 19.159], [8.065, 4.457, 24.282], [1.18, 6.161, 19.32], [1.67, 9.704, 24.714], [0.232, 2.707, 23.185], [9.322, 0.964, 22.697], [9.099, 0.947, 20.619], [1.252, 2.668, 19.364], [4.023, 5.994, 17.457], [2.716, 6.18, 20.718], [6.937, 6.313, 17.267], [2.818, 7.954, 24.291], [4.005, 2.384, 16.577], [6.587, 9.75, 19.276], [5.48, 6.208, 23.181], [6.595, 4.458, 22.891], [8.066, 7.957, 24.283], [4.995, 8.053, 18.734], [6.612, 2.725, 19.375], [4.071, 0.958, 22.703], [2.464, 1.004, 19.023], [6.919, 6.208, 24.706], [4.112, 9.71, 24.66], [3.829, 7.972, 20.6], [4.07, 7.962, 22.704], [3.874, 4.433, 20.558], [8.068, 0.958, 24.28], [1.347, 0.957, 22.899], [0.234, 9.705, 23.184], [10.47, 6.194, 21.076], [3.838, 0.946, 20.502], [0.004, 2.699, 21.071], [5.481, 2.707, 23.182], [5.164, 0.966, 18.818], [3.355, 1.015, 12.495], [7.78, 4.414, 18.981], [1.345, 4.458, 22.903], [1.672, 6.205, 24.721], [4.114, 6.208, 24.657], [10.432, 1.038, 19.104], [6.919, 9.708, 24.709], [2.715, 9.66, 20.708], [1.379, 2.903, 17.197], [9.316, 4.463, 22.698], [4.068, 4.462, 22.701], [9.36, 6.207, 24.662], [5.257, 2.605, 21.001], [1.347, 7.952, 22.902], [5.546, 1.163, 16.695], [5.48, 9.708, 23.185], [0.962, 7.85, 16.354], [5.242, 9.678, 20.916], [6.596, 7.959, 22.892], [6.592, 6.123, 19.283], [0.911, 10.216, 12.39], [5.363, 4.553, 15.864], [4.064, 8.033, 14.207], [1.221, 7.01, 14.55], [7.207, 4.522, 16.011], [7.497, 8.036, 16.011], [7.987, 2.744, 20.878], [7.629, 8.007, 19.057], [1.554, 1.402, 14.376], [8.814, 3.808, 9.386], [1.172, 9.844, 19.161], [7.091, 3.263, 14.139], [6.599, 9.871, 17.131], [5.097, 2.114, 12.598], [7.672, 0.957, 19.15], [1.065, 9.613, 17.23], [3.623, 6.143, 14.192], [9.574, 1.468, 15.884], [4.317, 3.599, 13.212], [2.608, 4.311, 18.883], [0.307, 2.744, 15.488], [3.224, 4.206, 16.865], [5.288, 4.368, 19.135], [5.905, 0.766, 14.494], [7.713, 6.298, 14.915], [5.658, 8.042, 15.4], [1.914, 4.4, 15.108]]}, "structure_after_r2SCAN": {"cell_angstrom": [10.5, 10.5, 30.0], "elements": "O O O O O Si Si O O O O O O O Si O O Si O O O Si Si Si Si O O Si O O O Si O Si O O O O O O O Si O O O Si O Si O O Si Si O O Si O Si O O Si Si O O O Si O Si O O Si O Si O O O O Hf Hf O Hf Hf O O O O O O O O Hf O O Hf Hf O Hf O Hf Hf O O O Hf O Hf Hf O Hf O Hf O O O O Hf O Hf Hf O Hf O Hf O Hf O O O O O O O O O O O O O O O Hf Hf Hf O O Zr O O Zr O U U O O O O Zr O O U O O O O O O U Zr O O O O O", "tags": "0001000011000001111000010111010011111001001001101011111011010011100111102112122122111112222121222111112112221121221212221112111222121122212121121111111111111111111111111111", "positions_angstrom": [[8.595, 2.858, 5.279], [7.49, 2.323, 7.589], [4.572, 2.184, 7.873], [3.092, 7.534, 18.681], [8.938, 7.068, 8.53], [7.246, 3.088, 6.18], [4.482, 1.883, 6.284], [7.182, 4.684, 6.462], [8.068, 3.274, 11.671], [4.747, 9.686, 10.063], [0.291, 10.341, 7.943], [3.583, 8.041, 5.827], [9.866, 8.601, 6.237], [5.073, 6.066, 6.391], [10.054, 2.414, 5.881], [10.022, 3.0, 13.5], [10.033, 5.029, 11.483], [3.918, 2.546, 9.343], [3.719, 7.955, 16.22], [5.875, 2.416, 5.6], [7.478, 7.368, 6.429], [3.532, 6.531, 6.431], [8.811, 2.454, 8.511], [2.417, 5.506, 13.933], [6.568, 6.095, 6.965], [1.321, 5.904, 9.892], [2.991, 1.16, 9.526], [8.555, 2.561, 13.064], [2.935, 6.519, 7.951], [3.399, 4.113, 9.641], [10.207, 0.818, 5.543], [3.209, 9.513, 6.414], [9.392, 4.082, 16.0], [0.822, 9.088, 11.188], [9.721, 7.656, 16.053], [8.413, 0.96, 12.878], [8.978, 1.148, 9.436], [2.65, 5.409, 5.617], [6.499, 6.269, 8.586], [5.068, 2.346, 10.535], [4.184, 0.282, 6.039], [2.167, 3.931, 6.158], [1.847, 5.288, 12.437], [8.343, 9.506, 8.056], [10.048, 2.59, 7.491], [7.592, 6.913, 9.578], [2.987, 9.401, 13.988], [9.527, 10.202, 8.953], [7.795, 5.813, 10.723], [0.786, 3.398, 5.455], [4.266, 7.233, 17.533], [2.319, 0.156, 13.289], [10.01, 9.426, 10.282], [5.0, 8.113, 12.256], [0.814, 5.986, 11.435], [2.064, 4.099, 7.793], [3.265, 10.028, 9.477], [2.17, 9.188, 10.31], [1.741, 9.798, 5.819], [8.694, 4.484, 10.802], [8.673, 8.107, 7.261], [3.147, 9.31, 8.017], [0.603, 7.564, 11.726], [8.115, 9.016, 13.879], [5.732, 8.957, 11.128], [3.262, 2.797, 5.753], [2.335, 5.307, 8.863], [6.95, 8.222, 10.306], [6.436, 10.263, 11.958], [7.388, -0.188, 13.383], [1.838, 5.708, 17.072], [0.245, 10.005, 6.353], [4.746, 2.319, 24.419], [0.61, 4.04, 18.969], [8.58, 5.824, 20.564], [2.304, 2.319, 24.48], [9.706, 4.08, 20.377], [3.454, 4.068, 24.054], [9.954, 7.568, 22.465], [9.698, 7.587, 20.315], [0.865, 5.817, 22.955], [9.994, 9.323, 24.415], [5.847, 5.943, 20.734], [7.151, 2.249, 16.963], [11.068, 9.282, 20.747], [8.568, 9.314, 20.595], [3.315, 2.333, 20.609], [9.994, 2.322, 24.418], [7.552, 2.32, 24.472], [3.452, 0.568, 24.053], [7.233, 0.57, 22.654], [0.539, 7.427, 18.74], [8.7, 4.07, 24.046], [1.779, 5.724, 19.114], [2.304, 9.316, 24.478], [0.867, 2.32, 22.949], [9.956, 0.576, 22.462], [9.662, 0.574, 20.384], [1.809, 2.271, 19.143], [4.492, 5.683, 17.309], [3.328, 5.788, 20.494], [7.287, 6.033, 17.01], [3.453, 7.567, 24.055], [4.406, 2.101, 16.402], [7.159, 9.371, 19.054], [6.115, 5.82, 22.945], [7.229, 4.07, 22.656], [8.7, 7.569, 24.047], [5.512, 7.735, 18.542], [7.182, 2.371, 19.144], [4.706, 0.57, 22.468], [3.031, 0.611, 18.806], [7.553, 5.821, 24.471], [4.746, 9.322, 24.425], [4.406, 7.606, 20.415], [4.704, 7.574, 22.468], [4.465, 4.04, 20.344], [8.703, 0.57, 24.045], [1.982, 0.569, 22.664], [0.868, 9.318, 22.948], [11.081, 5.852, 20.824], [4.416, 0.572, 20.31], [0.597, 2.311, 20.841], [6.116, 2.32, 22.946], [5.695, 0.584, 18.61], [3.631, 0.822, 12.443], [8.327, 4.073, 18.748], [1.98, 4.071, 22.668], [2.306, 5.818, 24.486], [4.749, 5.82, 24.422], [10.998, 0.654, 18.889], [7.554, 9.321, 24.473], [3.312, 9.3, 20.535], [1.788, 2.627, 16.972], [9.951, 4.076, 22.463], [4.702, 4.074, 22.465], [9.994, 5.819, 24.427], [5.853, 2.225, 20.763], [1.981, 7.564, 22.666], [5.895, 0.853, 16.548], [6.115, 9.321, 22.95], [1.208, 7.485, 16.404], [5.851, 9.306, 20.7], [7.231, 7.571, 22.656], [7.158, 5.768, 19.091], [1.054, 10.175, 12.363], [5.669, 4.255, 15.65], [4.154, 7.798, 14.142], [1.786, 6.885, 14.522], [7.504, 4.24, 15.835], [7.796, 7.748, 15.672], [8.576, 2.371, 20.63], [8.18, 7.622, 18.833], [1.836, 1.326, 14.256], [8.854, 3.837, 9.339], [1.769, 9.479, 18.982], [7.285, 2.962, 13.992], [7.062, 9.491, 16.867], [5.366, 1.869, 12.523], [8.222, 0.591, 18.906], [1.539, 9.269, 17.046], [3.986, 5.838, 13.877], [9.904, 1.359, 15.755], [4.514, 3.247, 13.233], [3.149, 3.923, 18.689], [0.599, 2.65, 15.329], [3.6, 3.966, 16.66], [5.852, 4.012, 18.906], [6.213, 0.486, 14.358], [7.944, 6.008, 14.633], [5.979, 7.844, 15.02], [2.221, 4.168, 14.873]]}, "run_times": ["melt and quench of 2 cells with the learned potential PET-MAD, 64 runs (172 atoms): 4,223 to 6,069 s each on 4 vCPUs (AMD EPYC).", "r²SCAN relaxation, 127 runs (172 atoms): 439 to 5,403 s each on 16 vCPUs (AMD EPYC, Intel Xeon).", "HSE06 single point, 4 runs (172 atoms): 706 to 1,193 s each on 16 vCPUs (AMD EPYC, Intel Xeon)."]}